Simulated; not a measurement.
{"formula": "CaLaPtCu", "space_group": "F-43m", "property": "relaxed structure and formation energy", "method": {"name": "r²SCAN", "program": "our DFT code", "known_error": "On alloys and other crystals with few anions or none in our tests, it missed measured formation enthalpies by 0.05 eV per atom and volumes by 1.5% on average. Its competing phases and elements may have used any of our builds. Put on one zero, their energies agreed within 0.13 meV per atom in nine of ten, but about one magnetic run in fifty ended in another state."}, "notes": ["A learned potential took the relaxation's first steps, and DFT finished it. No distortion of lower symmetry was looked for, except any that an order of spins or orbitals brings, so the crystal may be unstable against one.", "The values with spin–orbit coupling rest on a further run, with no atom moved. All the others leave it out. In our tests on six compounds, our DFT code and VASP differed by 0.01 eV per atom on average in the coupling's effect on the formation energy.", "The hull is built from a list of measured and predicted phases of these elements, in the same method. Most of those were relaxed by a learned potential and then loosely by DFT, which in a few left the potential's cell as it was.", "In our tests the cohesive energies of 22 transition metals missed by 0.4 eV per atom on average, and a compound carries its elements' errors in proportion.", "The states at the Fermi level are averaged over about 0.1 eV.", "The formation energy is relative to fcc Ca, double hcp La, fcc Pt and fcc Cu."], "values": {"formation_energy_eV_per_atom": -0.612, "energy_above_hull_meV_per_atom": 92, "cohesive_energy_eV_per_atom": 4.51, "band_gap_eV": 0.0, "states_at_fermi_level_per_eV_per_atom": 0.64, "unenhanced_sommerfeld_coefficient_mJ_per_K2_per_mol_of_atoms": 1.51, "density_g_per_cm3": 7.97, "volume_Å3_per_atom": 22.79, "magnetic_order": "none", "formation_energy_with_spin_orbit_eV_per_atom": -0.592, "band_gap_with_spin_orbit_eV": 0.0, "states_at_fermi_level_with_spin_orbit_per_eV_per_atom": 0.62, "dimensions_of_bonding": 3, "is_polar": false, "nearest_neighbours_Å": {"Ca–Cu": 3.09, "Ca–Pt": 3.09, "La–Pt": 3.09}, "neighbours": {"Ca": "4 Pt at 3.09 Å, 4 Cu at 3.09 Å and 6 La at 3.57 Å", "La": "4 Pt at 3.09 Å, 4 Cu at 3.09 Å and 6 Ca at 3.57 Å", "Pt": "4 La at 3.09 Å, 4 Ca at 3.09 Å and 6 Cu at 3.57 Å", "Cu": "4 Ca at 3.09 Å, 4 La at 3.09 Å and 6 Pt at 3.57 Å"}, "lowest_mixture_of_other_formulas": [{"formula": "Ca7Pt3", "space_group": "Pnma", "share_of_atoms": 0.345, "formation_energy_eV_per_atom": -0.769, "structure_is_by_analogy": true}, {"formula": "LaCu2", "space_group": "P6/mmm", "share_of_atoms": 0.31, "formation_energy_eV_per_atom": -0.195, "structure_is_from": "the Materials Project"}, {"formula": "LaPt", "space_group": "Cmcm", "share_of_atoms": 0.293, "formation_energy_eV_per_atom": -1.273, "structure_is_from": "the Materials Project"}, {"formula": "CaCu5", "space_group": "P6/mmm", "share_of_atoms": 0.052, "formation_energy_eV_per_atom": -0.115, "structure_is_from": "the Materials Project"}], "energy_above_that_mixture_meV_per_atom": 92}, "structure": {"cell": {"a": 7.144}, "sites": [["Ca", "4a", 0, 0, 0], ["La", "4b", 0.5, 0.5, 0.5], ["Pt", "4c", 0.25, 0.25, 0.25], ["Cu", "4d", 0.75, 0.75, 0.75]], "relaxed_in": "r²SCAN", "before_relaxation": {"source": "a calculated one from the Alexandria database", "space_group": "F-43m", "cell": {"a": 7.187}, "sites": [["Ca", "4a", 0, 0, 0], ["La", "4b", 0.5, 0.5, 0.5], ["Pt", "4c", 0.25, 0.25, 0.25], ["Cu", "4d", 0.75, 0.75, 0.75]]}}, "notes_on_the_results": {"notes": ["Another structure of this formula, one from Alexandria in space group Amm2, lies 74 meV per atom below the crystal. That structure has a formation energy of −0.686 eV per atom and 24.2 Å³ per atom, and is listed with 4 atoms in its primitive cell. On its own mesh of k-points, that structure's gap is zero in r²SCAN.", "No lower state came from starting with parallel or opposed spins."]}, "run_times": {"relaxation_and_ground_state": ["The learned potential PET-MAD, first guess at the structure, which DFT may not use (4 atoms): 13 s on 4 vCPUs (Intel Xeon).", "Our DFT code, r²SCAN single point, 9 runs: from 6 s (4 atoms, 7×7×7 k-mesh, spin-polarised, light settings) to 39 s (8 atoms, 216 k-points, spin-polarised, light settings) on 4 vCPUs (Intel Xeon), summing to 2.2 min.", "Our DFT code, r²SCAN relaxation, 2 runs (4 atoms, 4 steps): 17 s (432 k-points) and 40 s (13×13×13 k-mesh) on 4 vCPUs (Intel Xeon).", "Our DFT code, r²SCAN single point with band energies (4 atoms, 8×8×8 k-mesh, bands at 96 k-points): 22 s on 4 vCPUs (Intel Xeon).", "Our DFT code, r²SCAN single point with density of states (4 atoms, 12×12×12 k-mesh): 18 s on 4 vCPUs (Intel Xeon).", "Our DFT code, r²SCAN+SOC single point with density of states (4 atoms, 12×12×12 k-mesh): 19 s on 16 vCPUs (Intel Xeon).", "Together these used 21 vCPU-minutes."]}}